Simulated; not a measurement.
{"formula": "Zr2Te", "space_group": "Pnma", "property": "lattice thermal conductivity", "of": {"temperature_K": 600}, "method": {"name": "the phonons' Boltzmann equation with three-phonon, four-phonon and isotope scattering but none by electrons, and wave-like tunnelling between branches, on forces from r²SCAN", "program": "The DFT code, phono3py 4.13 and FourPhonon 1.3, with our own scripts for the force constants", "known_error": "In our test on six metals, against the lattice's part in published calculations that have the electrons' scattering, three came within 15% and three were about 2 to 4 times too high, and four carbides and nitrides that we checked for their high values were 4 to 9 times too high."}, "notes": ["The conductivity is a mean over directions, for the perfect lattice as it is at 0 K, whether or not that survives to this temperature.", "The force constants were fitted to the forces in 40 randomly displaced supercells, without the long-range forces of Born charges, which need a gap.", "In r²SCAN the crystal has no gap, or one of under 0.1 eV. Heat that electrons carry, which is most of a good metal's, is left out, and so is their scattering of phonons. In our test, InAs, InSb and black phosphorus, whose calculated gaps are under 0.1 eV, came within 13% of their measured conductivities. Cu, TiC and θ-TaN came within 15% of the lattice's part in published calculations that have that scattering, but W was 4 times as high. Al was about 2 to 3.5 times as high as published even without it. TiN, HfN, TaC and NbC, which were checked for their high values, were 4 to 9 times as high as published lattice parts.", "The strongest bonds set the cubic forces' share, which says little of a loosely held atom.", "The carriers' medians are weighted by the heat that each mode carries, and that of the free path needn't be the product of the other two. These medians follow whichever modes still carry the heat, so more scattering can raise them.", "Branches are counted from the lowest at each wavevector.", "The phonons' mesh has 165 wavevectors, and a listed mode's share of the heat is that of all its equivalent wavevectors together. The modes nearest Γ also stand for the longer waves that the mesh misses, so their shares, and those of the lowest frequencies, depend on the mesh.", "Tunnelling between branches is in the conductivity, and is left out of the shares of the heat and of the medians.", "An element's sites are numbered in the order in which the structure lists them.", "The heat capacity and the diffusivity too are the vibrations' alone.", "The supercells' electrons are smeared by 0.2 eV, which weakens any anomaly that comes from the Fermi surface.", "Wavevectors q are in the reciprocal axes of the conventional cell.", "The values leave out spin–orbit coupling."], "caution": "Some of these results are doubtful; see the notes after them.", "values": {"conductivity_W_per_m_K": 2.2, "conductivity_by_axis_W_per_m_K": {"a": 1.7, "b": 2.9, "c": 2.0}, "isotopically_pure_conductivity_W_per_m_K": 2.2, "conductivity_in_100_nm_grains_W_per_m_K": 1.7, "conductivity_by_axis_within_one_100_nm_grain_W_per_m_K": {"a": 1.3, "b": 2.3, "c": 1.6}, "frequency_below_which_heat_is_carried_in_100_nm_grains_cm-1": {"50%": 60, "90%": 127}, "percent_of_heat_by_the_lowest_three_branches_in_100_nm_grains": 37, "lattice_thermal_diffusivity_mm2_per_s": 1.2, "isochoric_heat_capacity_MJ_per_m3_K": 1.78, "heat_carriers": {"median_free_path_nm": 19, "median_speed_km_per_s": 2.4, "median_lifetime_ps": 7.6, "percent_of_heat_capacity_that_carries_half_the_heat": 0.99}, "frequency_below_which_heat_is_carried_cm-1": {"50%": 49, "90%": 118}, "percent_of_heat_by_frequency_cm-1": {"0 to 40": 39, "40 to 60": 22, "60 to 80": 15, "80 to 100": 8, "100 to 120": 7, "120 to 140": 4, "140 to 160": 2, "over 160": 3}, "percent_of_heat_by_branch": {"1": 17, "2": 13, "3": 15, "4": 7, "5": 10, "6": 3, "7 to 108": 35}, "modes_that_carry_the_most_heat": [{"branch": 3, "at": "q = (0, 1/11, 0)", "equivalent_wavevectors": 2, "frequency_cm-1": 35, "speed_km_per_s": 4.3, "lifetime_ps": 32, "percent_of_heat": 4.5}, {"branch": 5, "at": "q = (1/3, 0, 1/5)", "equivalent_wavevectors": 4, "frequency_cm-1": 40, "speed_km_per_s": 4.6, "lifetime_ps": 16, "percent_of_heat": 3.3}, {"branch": 3, "at": "q = (0, 0, 1/5)", "equivalent_wavevectors": 2, "frequency_cm-1": 30, "speed_km_per_s": 4.7, "lifetime_ps": 23, "percent_of_heat": 2.9}, {"branch": 3, "at": "q = (1/3, 0, 0)", "equivalent_wavevectors": 2, "frequency_cm-1": 27, "speed_km_per_s": 4.6, "lifetime_ps": 26, "percent_of_heat": 2.7}, {"branch": 5, "at": "q = (1/3, 1/11, 0)", "equivalent_wavevectors": 4, "frequency_cm-1": 47, "speed_km_per_s": 4.6, "lifetime_ps": 11, "percent_of_heat": 2.6}, {"branch": 5, "at": "q = (1/3, 1/11, 1/5)", "equivalent_wavevectors": 8, "frequency_cm-1": 56, "speed_km_per_s": 3.8, "lifetime_ps": 7.9, "percent_of_heat": 2.2}, {"branch": 4, "at": "q = (0, 1/11, 1/5)", "equivalent_wavevectors": 4, "frequency_cm-1": 49, "speed_km_per_s": 4.2, "lifetime_ps": 11, "percent_of_heat": 2.1}, {"branch": 1, "at": "q = (1/3, 1/11, 1/5)", "equivalent_wavevectors": 8, "frequency_cm-1": 26, "speed_km_per_s": 2.3, "lifetime_ps": 21, "percent_of_heat": 2.1}], "heat_capacity_weighted_anharmonic_linewidth_percent_of_frequency": 1.3, "cubic_forces_at_classical_thermal_displacements_percent_of_harmonic": 21, "four_phonon_percent_of_heat_carrying_phonons_scattering": 7, "tunnelling_percent_of_conductivity": 14}, "structure": {"cell": {"a": 20.027, "b": 3.863, "c": 10.722}, "sites": [["Zr", "4c", 0.0154, 0.25, 0.1089], ["Zr", "4c", 0.1043, 0.25, 0.8533], ["Zr", "4c", 0.1586, 0.25, 0.5425], ["Zr", "4c", 0.276, 0.25, 0.2487], ["Zr", "4c", 0.3545, 0.25, 0.5788], ["Zr", "4c", 0.4673, 0.25, 0.8891], ["Te", "4c", 0.1306, 0.25, 0.2808], ["Te", "4c", 0.2395, 0.25, 0.9636], ["Te", "4c", 0.4271, 0.25, 0.1617]], "relaxed_in": "r²SCAN", "starting_structure": "a calculated one from the Materials Project"}, "ground_state": {"method": "r²SCAN", "program": "dft", "energy_above_hull_meV_per_atom": 1, "magnetic_order": "none"}, "notes_on_the_results": {"notes": ["Its phonons live so long that scattering by electrons, which is left out, may well dominate. So the conductivity may be several times too high, and fall too fast with temperature.", "The conductivity would be 7% higher without four-phonon scattering, and 1% lower in the relaxation-time approximation.", "Our own correction for the longest sound waves, which phono3py's mesh samples poorly, gives 12% of the conductivity.", "The grains' walls are taken to scatter every phonon. The conductivity in grains includes 0.31 W/(m K) of tunnelling, which was calculated again with the walls' scattering added to the modes' widths. The values by axis within one grain include tunnelling.", "Tunnelling isn't calculated again for the mean values without four-phonon scattering and with one isotope of each element, but is held at 0.31 W/(m K).", "By the fitted force constants, the lowest optical mode at Γ is 41 cm⁻¹, moving the atoms mostly along c, with 65% of its kinetic energy on Zr (16% on Zr6 and 15% on Zr1) and 35% on Te (21% on Te3 and 13% on Te1); and the lowest mode of the waves that double the cell, at q = (1/2, 0, 0), is 22 cm⁻¹, moving the atoms mostly along c, with 59% of its kinetic energy on Zr (10% on Zr2) and 41% on Te (14% on Te3 and 14% on Te1). Under 40 cm⁻¹ the fit can be off by tens of cm⁻¹, and can hide a weak instability. A mode can be low because its atoms are heavy, so these shares needn't show which atom is held most loosely.", "A separate calculation of its harmonic spectrum, by frozen waves, found no imaginary mode at its own wavevectors."]}, "run_times": {"this_property": ["Drawing of randomly displaced supercells: 3 s on 4 vCPUs (AMD EPYC).", "r²SCAN single point, 44 runs: from 2.4 min (144 atoms, 2×2×2 k-mesh) to 8.5 min (180 atoms, 12 k-points) on 16 vCPUs (AMD EPYC), summing to 3.8 h.", "phono3py and FourPhonon, phonon Boltzmann transport with three-phonon scattering and randomly sampled four-phonon processes, after a fit of force constants to given forces (36 atoms, 165 three-phonon q-points): 7.8 min on 16 vCPUs (AMD EPYC).", "Together these used 63 vCPU-hours."]}}